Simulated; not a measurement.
{"formula": "C14H16AuS6", "space_group": "P-1", "property": "plasma frequency and Fermi velocity", "method": {"name": "r²SCAN+rVV10", "program": "The DFT code and BoltzTraP2 26.3.1", "known_error": "In our tests on 28 metals, its plasma frequencies missed the measured ones by 13% in the median and were mostly too high, most of all in the magnets Fe and FeSn, at 1.7 and 2.6 times the measured."}, "notes": ["BoltzTraP2 interpolated the bands from 722 irreducible k-points. The sums over the Fermi surface are at 300 K, without spin–orbit coupling. The plasma frequency is Drude's, unscreened. All electrons are taken to have one mean free path λ, which isn't calculated. Correlations that make electrons heavier are left out."], "caution": "Some of these results are doubtful; see the notes after them.", "values": {"plasma_frequency_eV": 1.01, "rms_fermi_velocity_1e5_m_per_s": 2.76, "resistivity_times_mean_free_path_1e-16_ohm_m2": 132, "lowest_plasma_frequency_eV": 0.1, "highest_plasma_frequency_eV": 1.74, "resistivity_times_mean_free_path_along_best_axis_1e-16_ohm_m2": 44.8, "resistivity_times_mean_free_path_along_worst_axis_1e-16_ohm_m2": null}, "structure": {"cell": {"a": 6.016, "b": 7.336, "c": 10.321, "alpha": 99.57, "beta": 98.37, "gamma": 109.12}, "sites": [["Au", "1a", 0, 0, 0], ["C", "2i", 0.1667, 0.951, 0.3903], ["C", "2i", 0.2969, 0.5608, 0.5866], ["C", "2i", 0.3383, 0.9483, 0.3004], ["C", "2i", 0.3672, 0.9521, 0.8221], ["C", "2i", 0.3995, 0.1523, 0.8411], ["C", "2i", 0.5069, 0.6864, 0.7039], ["C", "2i", 0.4829, 0.1049, 0.2586], ["H", "2i", 0.0646, 0.0435, 0.3642], ["H", "2i", 0.0377, 0.8028, 0.3819], ["H", "2i", 0.1262, 0.5594, 0.6117], ["H", "2i", 0.262, 0.0111, 0.4959], ["H", "2i", 0.2904, 0.4081, 0.5624], ["H", "2i", 0.3145, 0.62, 0.4967], ["H", "2i", 0.3228, 0.3156, 0.3201], ["H", "2i", 0.488, 0.6218, 0.792], ["S", "2i", 0.1647, 0.7902, 0.8909], ["S", "2i", 0.2398, 0.2668, 0.9273], ["S", "2i", 0.3807, 0.7294, 0.2392]], "relaxed_in": "r²SCAN+rVV10", "starting_structure": "a measured one from the Crystallography Open Database"}, "ground_state": {"method": "r²SCAN+rVV10", "program": "dft", "energy_above_hull_meV_per_atom": 110, "magnetic_order": "none"}, "notes_on_the_results": {"notes": ["The plasma frequency is 1.74 eV along a, 0.21 at 17° from the normal to the ac plane and 0.10 at 4° from the normal to the ab plane, with a root mean square of 1.01. On their own k-mesh, these sums have 0.058 states per eV and atom at the Fermi level.", "The resistivity times λ is 44.8 × 10⁻¹⁶ Ω m² along a, 3200 at 17° from the normal to the ac plane and 14000 at 4° from the normal to the ab plane, with a harmonic mean of 132. A product of over 999 isn't given as a value, since it is only rough, and the k-mesh's noise can make it far too low.", "A plasma frequency under 0.2 eV may be mostly the k-mesh's noise.", "Its free electrons move almost only along one direction. Such a metal often opens a gap by a Peierls distortion, which needs a larger cell or less symmetry than the relaxation allows.", "The remaining notes are on the crystal's structure and ground state.", "Its volume ends 6% smaller than in the measured structure from which it began. The calculation leaves out thermal and zero-point expansion.", "The ground state's Fermi level lies about 0.3 eV below a gap of about 0.4 eV, with 1 hole between them for every 37 atoms."]}, "run_times": {"this_property": ["r²SCAN+rVV10 single point with band energies, 5 runs (37 atoms, 120 k-points): from 23 s (bands at 98 k-points) to 54 s (bands at 722 k-points) on 16 vCPUs (AMD EPYC), summing to 3.1 min.", "BoltzTraP2, band interpolation and Boltzmann transport, 3 runs (37 atoms, 2 bands): from 2 s (98 irreducible k-points) to 3 s (722 irreducible k-points) on 4 vCPUs (Intel Xeon), summing to 7 s.", "Together these used 50 vCPU-minutes."]}}